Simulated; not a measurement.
{"formula": "FrScPo2", "space_group": "P6_3/mmc", "property": "orbital make-up of the electronic states", "method": {"name": "r²SCAN+rVV10, with Löwdin's projections of the states", "program": "our DFT code", "known_error": "In our tests on 61 crystals, our DFT code and VASP agreed within 0.05 eV on a centre and 1 point on a share nine times in ten, but another choice of orbitals often changes a share by 10 to 60% of itself, and typically moves a centre by 0.1 eV, or by 0.3 for an early metal's d and 0.7 for a metal's p."}, "notes": ["Our DFT code projects the states on free atoms' orbitals, made orthogonal by Löwdin's method, and our own script averages over energy, so counts and shares are approximate.", "A shell's centre is the mean energy of the middle 80% of its filled states, over all its element's atoms, and its marks are the means around their 10% and 90% points. Its count includes its share of the bonds, so a formally empty shell has one too.", "Energies are from the valence-band top, and states are counted down to −17 eV. A shell may have gaps between its marks, so its centre is a mean and needn't be a level. Weight in a distant band can pull a mark far out, and the centre too.", "The shares of the highest filled and the lowest empty state are means over any states that are degenerate with them. Those within 0.3 eV can differ, since a flatter band nearby can outweigh that state.", "The rest of the states lies in shells that aren't named, such as most elements' outer s, or in no orbital, as between the atoms. Most metals' empty p shells aren't projected on, so their neighbours' counts and shares take in part of that weight.", "The d shell of Sc is wide enough to take in part of the neighbours' states, so its weight in the filled states can be too high.", "These states are calculated without spin–orbit coupling, which would split Po 6p, and could mix or swap the make-up of the band edges.", "The remaining notes are on the crystal's structure and ground state.", "Nearly all the compounds of Fr and Po from which the hull is built are copies of like elements' compounds, so a missing competing phase is likelier than usual.", "The ground state's two gaps alone don't show whether spin–orbit coupling has inverted the bands.", "Without spin–orbit coupling, the gap in r²SCAN+rVV10 of a compound of Pb, Bi or Po can be far wider than the real one, as it is in PbTe and Bi₂Te₃.", "With spin–orbit coupling a gap in r²SCAN+rVV10 is usually too narrow, unless the bands are inverted, so it needn't be nearer the real one than the gap without."], "values": {"filled_shells": {"Sc 3d": {"electrons_per_atom": 1.6, "centre_eV": -1.9, "lower_mark_eV": -5.9, "upper_mark_eV": -1.1}, "Po 6p": {"electrons_per_atom": 4.8, "centre_eV": -2.01, "lower_mark_eV": -3.4, "upper_mark_eV": -0.9}}, "shares_within_0.3_eV_of_the_valence_band_top_percent": {"Po 6p": 92, "Sc 3d": 6, "the rest": 3}, "shares_within_0.3_eV_of_the_conduction_band_bottom_percent": {"Sc 3d": 80, "Po 6p": 4, "the rest": 17}, "shares_of_the_highest_filled_state_percent": {"Po 6p": 98, "the rest": 2}, "shares_of_the_lowest_empty_state_percent": {"Sc 3d": 75, "Po 6p": 2, "the rest": 23}}, "structure": {"cell": {"a": 4.432, "c": 18.246}, "sites": [["Fr", "2c", "1/3", "2/3", 0.25], ["Sc", "2a", 0, 0, 0], ["Po", "4f", "1/3", "2/3", 0.5905]], "relaxed_in": "r²SCAN+rVV10", "starting_structure": "a guess, made by putting other elements into another crystal's structure, with its cell estimated from like compounds, by learned potentials and a fit to DFT's volumes"}, "ground_state": {"method": "r²SCAN+rVV10", "program": "our DFT code", "energy_above_hull_meV_per_atom": 0, "magnetic_order": "none"}, "run_times": {"this_property": ["Our DFT code, r²SCAN+rVV10 single point with density of states (8 atoms, 192 k-points, 675-point k-mesh for the density of states): 19 s on 16 vCPUs (AMD EPYC)."]}}